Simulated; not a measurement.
{"formula": "Ba4RhP", "space_group": "C2/m", "property": "magnetic ground state among collinear orders", "method": {"name": "r²SCAN+rVV10", "program": "dft", "known_error": "On metals with no moment on V to Ni or in an f shell in our tests, it told rightly whether a magnet has a net moment or is an antiferromagnet in 4 of 7, gave moments to 7 of 18 that have no magnetic order, and made weak magnets' moments several times too large. Its competing phases and elements may have used any of our builds. Put on one zero, their energies agreed within 0.13 meV per atom in nine of ten, but about one magnetic run in fifty ended in another state."}, "notes": ["The moments are spins alone, and a site's is that within a sphere whose radius is about 0.4 of its atom's shortest bond.", "A label such as Ba2 counts that element's sites, in the structure's order."], "caution": "Some of these results are doubtful; see the notes after them.", "structure": {"cell": {"a": 15.468, "b": 4.54, "c": 7.937, "beta": 99.48}, "sites": [["Ba", "4i", 0.1075, 0, 0.3555], ["Ba", "4i", 0.3922, 0, 0.1302], ["Rh", "2a", 0, 0, 0], ["P", "2d", 0, 0.5, 0.5]], "relaxed_in": "r²SCAN+rVV10", "starting_structure": "a calculated one from the Alexandria database"}, "values": {"magnetic_order": "antiferromagnetic", "kind_of_order_is_decided_in_this_method": true, "net_moment_μB_per_formula_unit": 0.0, "site_moments_μB": {"Ba2": [0.01, -0.01]}, "list_of_orders": [{"order": "the ground state's order (spins opposed in all of the Ba2–Ba2 pairs at 4.54 Å and none at 6.26 Å)", "energy_meV_per_magnetic_atom": -29}, {"order": "spins opposed in half of the Ba1–Ba2 pairs at 4.16 Å, all of the Ba2–Ba2 pairs at 4.54 Å and all at 6.26 Å", "energy_meV_per_magnetic_atom": -28}, {"order": "spins opposed in none of the Ba1–Rh pairs at 3.02 Å, half of the Ba2–Rh pairs at 3.10 Å, half of the Ba1–Ba2 pairs at 4.16 Å, all of the Ba2–Ba2 pairs at 4.54 Å and none at 6.26 Å", "energy_meV_per_magnetic_atom": -23}, {"order": "spins opposed in all of the Ba1–Rh pairs at 3.02 Å, none of the Ba2–Rh pairs at 3.10 Å, all of the Ba1–Ba2 pairs at 4.16 Å, none of the Ba2–Ba2 pairs at 4.54 Å and none at 6.26 Å", "energy_meV_per_magnetic_atom": -20}, {"order": "parallel spins", "energy_meV_per_magnetic_atom": 0}]}, "ground_state": {"method": "r²SCAN+rVV10", "program": "dft", "energy_above_hull_meV_per_atom": 44}, "notes_on_the_results": {"notes": ["By their coarse meshes of k-points, the list's energies can be several meV off.", "Spins are parallel out to 4.20 Å, and opposed in all of the Ba2–Ba2 pairs at 4.54 Å and in half at 5.08 Å. Each spin is spread over several atoms or lies between them. The spin density's absolute value adds up to 1.27 μB per formula unit, and the moments within atomic spheres, without their signs, to 0.02. The state that counts as parallel spins has a net moment of 1.29 μB per formula unit. DFT often gives a metal weak moments that the real one lacks, so this one's may not be real.", "This is the lowest state found from 16 collinear starts. The list's distances and energies, per magnetic atom, are from rougher runs with fewer k-points, on the structure relaxed from parallel spins. With the two compared states relaxed and with the full k-points, this state lies 32 meV per magnetic atom below parallel spins. Most of the moment lies outside the spheres of the atoms that count as magnetic, so these energies aren't couplings between those atoms' spins. The list leaves out the starts that lost their opposed spins, or that were compared only on other k-points, and some higher states. The atoms that count as magnetic here are half of the Ba.", "In its magnetic order, a distortion strains the crystal by up to 0.3% and shifts atoms by up to 0.01 Å, which is averaged out in the structure that is given."]}}